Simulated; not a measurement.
{"formula": "Y3AsSe2", "space_group": "P-3m1", "property": "relaxed structure and formation energy", "method": {"name": "r²SCAN", "program": "dft", "known_error": "On compounds other than oxides and halides in our tests, it missed measured formation enthalpies by 0.06 eV per atom and volumes by 1.6% on average. Its competing phases and elements may have used any of our builds. Put on one zero, their energies agreed within 0.13 meV per atom in nine of ten, but about one magnetic run in fifty ended in another state."}, "notes": ["A learned potential took the relaxation's first steps, and DFT finished it. No distortion of lower symmetry was looked for, except any that an order of spins or orbitals brings, so the crystal may be unstable against one.", "The hull is built from a list of measured and predicted phases of these elements, in the same method. Most of those were relaxed by a learned potential and then loosely by DFT, which in a few left the potential's cell as it was.", "In our tests the cohesive energies of 22 transition metals missed by 0.4 eV per atom on average, and a compound carries its elements' errors in proportion.", "The states at the Fermi level are averaged over about 0.1 eV.", "A label such as Y1 counts that element's sites, in the structure's order.", "The formation energy is relative to hcp Y (ferromagnetic in r²SCAN, unlike the real metal; the moments lower that metal by about 40 meV per Y atom), black As (not its usual form) and trigonal Se."], "structure": {"cell": {"a": 4.089, "c": 10.025}, "sites": [["Y", "1a", 0, 0, 0], ["Y", "2d", "1/3", "2/3", 0.3407], ["As", "1b", 0, 0, 0.5], ["Se", "2d", "1/3", "2/3", 0.834]], "relaxed_in": "r²SCAN", "before_relaxation": {"source": "a calculated one from the Open Quantum Materials Database", "space_group": "P-3m1", "cell": {"a": 4.1, "c": 10.012}, "sites": [["Y", "1a", 0, 0, 0], ["Y", "2d", "1/3", "2/3", 0.3395], ["As", "1b", 0, 0, 0.5], ["Se", "2d", "1/3", "2/3", 0.8344]]}}, "values": {"formation_energy_eV_per_atom": -1.986, "energy_above_hull_meV_per_atom": 14, "cohesive_energy_eV_per_atom": 5.37, "band_gap_eV": 0.0, "states_at_fermi_level_per_eV_per_atom": 0.4, "unenhanced_sommerfeld_coefficient_mJ_per_K2_per_mol_of_atoms": 0.95, "density_g_per_cm3": 5.71, "volume_Å3_per_atom": 24.19, "magnetic_order": "none", "dimensions_of_bonding": 3, "is_polar": false, "nearest_neighbours_Å": {"Y–As": 2.85, "Y–Se": 2.89}, "neighbours": {"Y1": "6 Se at 2.89 Å [YSe₆ octahedron]", "Y2": "3 As at 2.85 Å and 3 Se at 2.94 Å [YAs₃Se₃ octahedron]", "As": "6 Y at 2.85 Å", "Se": "6 Y (3 at 2.89 and 3 at 2.94 Å)"}, "shortest_distances_of_other_pairs_Å": {"Y–Y": 3.97}, "lowest_mixture_of_other_formulas": [{"formula": "Y8As3Se5", "space_group": "R-3m", "share_of_atoms": 0.667, "formation_energy_eV_per_atom": -1.996, "structure_is_by_analogy": true}, {"formula": "Y4AsSe3", "space_group": "Cmmm", "share_of_atoms": 0.333, "formation_energy_eV_per_atom": -2.005, "structure_is_from": "Alexandria"}], "energy_above_that_mixture_meV_per_atom": 13}, "notes_on_the_results": {"notes": ["Through its 6 Se, Y1 shares edges with 12 Y, and corners with 6 Y (Y–Se–Y 179°). Through its 3 As and 3 Se, Y2 shares edges with 12 Y, and corners with 6 Y (Y–As/Se–Y 179 to 180°).", "The crystal lies 14 meV per atom above another structure of this formula, one from Alexandria in space group Immm. That structure has a formation energy of −2.000 eV per atom and 24.2 Å³ per atom, and is listed with 6 atoms in its primitive cell. On its own mesh of k-points, that structure's gap is zero in r²SCAN.", "No lower state came from starting with parallel or opposed spins."]}, "run_times": {"relaxation_and_ground_state": ["The learned potential PET-MAD, first guess at the structure, which DFT may not use (6 atoms): 12 s on 4 vCPUs (AMD EPYC).", "r²SCAN single point, 8 runs: from 5 s (6 atoms, 243 k-points, light settings) to 14 s (12 atoms, 144 k-points, spin-polarised, light settings) on 4 vCPUs (AMD EPYC), summing to 65 s.", "r²SCAN single point, 2 runs (12 atoms, 144 k-points, spin-polarised, light settings): 13 s each on 16 vCPUs (AMD EPYC).", "r²SCAN relaxation (6 atoms, 243 k-points, 5 steps): 12 s on 4 vCPUs (AMD EPYC).", "r²SCAN relaxation (6 atoms, 576 k-points, 5 steps): 7 s on 16 vCPUs (AMD EPYC).", "r²SCAN single point with band energies (6 atoms, 400 k-points, bands at 206 k-points): 14 s on 4 vCPUs (AMD EPYC).", "Together these used 16 vCPU-minutes."]}}